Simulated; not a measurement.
{"formula": "SrCu2(BO3)2", "space_group": "I-42m", "property": "infrared spectrum", "method": {"name": "r²SCAN, from the harmonic vibrations at Γ and the Born charges, with those charges from Berry phases, and with the electronic permittivity in HSE06", "program": "dft", "known_error": "In our tests of r²SCAN on 200 measured infrared and Raman lines of 41 crystals, half of the frequencies were within 1.6% and nine in ten within 7%, soft ones worst, but no intensity was compared with a measurement; none of those tests was on a magnet."}, "notes": ["In our tests HSE06's electronic permittivity was 5% below the measured one in MnO, and 7 to 25% below PBEsol+U's in four oxides.", "By symmetry, the optical modes are 9A1 + 6B1, seen in Raman spectra alone; 9B2 + 16E, seen in both Raman and infrared spectra; and 7A2, seen in neither.", "Only a few kinds of bond are examined in naming a mode's motion, so it may also stretch others.", "The magnetic order has less symmetry than the atoms, and the modes are averaged over its domains, so any splitting that it causes is left out.", "The lines are at their harmonic, transverse frequencies. Stability away from Γ wasn't calculated. Intensities are areas, averaged over directions and for a mole of the formula as it's written. A relative one has the largest as 100, and is null where symmetry forbids the line. Brackets give the direction of the field that is absorbed. Only the main shares of the kinetic energy are given.", "The remaining notes are on the crystal's structure and ground state.", "A non-collinear magnetic order, of which none was calculated, may be lower.", "r²SCAN can choose the wrong magnetic order, or give one to a crystal that really has none."], "caution": "The crystal's structure or ground state is in some doubt; see the notes after the results.", "values": {"infrared_active_lines": 25, "strongest_line_cm-1": 1332, "its_intensity_km_per_mol": 3524, "total_intensity_km_per_mol": 7095, "highest_polar_longitudinal_frequency_cm-1": 1424, "lines": [{"frequency_cm-1": 42, "symmetry": "A1", "relative_intensity": null, "raman_active": true, "kinetic_energy": "Cu 71%, O 28%"}, {"frequency_cm-1": 80, "symmetry": "E (⊥ c)", "relative_intensity": 0, "raman_active": true, "kinetic_energy": "Sr 55%, Cu 23%, O 17%"}, {"frequency_cm-1": 90, "symmetry": "B2 (∥ c)", "relative_intensity": 1, "raman_active": true, "kinetic_energy": "Sr 45%, O 40%"}, {"frequency_cm-1": 108, "symmetry": "E (⊥ c)", "relative_intensity": 0, "raman_active": true, "kinetic_energy": "O 78%, Sr 16%"}, {"frequency_cm-1": 111, "symmetry": "A1", "relative_intensity": null, "raman_active": true, "kinetic_energy": "O 79%, B 18%", "motion": "shifts BO₃ groups"}, {"frequency_cm-1": 115, "symmetry": "E (⊥ c)", "relative_intensity": 0, "raman_active": true, "kinetic_energy": "Cu 62%, Sr 27%"}, {"frequency_cm-1": 117, "symmetry": "B1", "relative_intensity": null, "raman_active": true, "kinetic_energy": "Cu 56%, O 36%"}, {"frequency_cm-1": 137, "symmetry": "E (⊥ c)", "relative_intensity": 4, "raman_active": true, "kinetic_energy": "Sr 67%, Cu 17%"}, {"frequency_cm-1": 145, "symmetry": "B2 (∥ c)", "relative_intensity": 0, "raman_active": true, "kinetic_energy": "O 57%, Sr 22%, Cu 21%", "motion": "turns BO₃ groups"}, {"frequency_cm-1": 159, "symmetry": "E (⊥ c)", "relative_intensity": 0, "raman_active": true, "kinetic_energy": "O 89%", "motion": "turns BO₃ groups"}, {"frequency_cm-1": 164, "symmetry": "A2", "relative_intensity": null, "raman_active": false, "kinetic_energy": "Cu 77%, O 17%"}, {"frequency_cm-1": 192, "symmetry": "A1", "relative_intensity": null, "raman_active": true, "kinetic_energy": "Cu 54%, O 37%"}, {"frequency_cm-1": 196, "symmetry": "A2", "relative_intensity": null, "raman_active": false, "kinetic_energy": "Sr 91%"}, {"frequency_cm-1": 208, "symmetry": "B2 (∥ c)", "relative_intensity": 6, "raman_active": true, "kinetic_energy": "O 52%, Cu 28%", "motion": "shifts BO₃ groups"}, {"frequency_cm-1": 212, "symmetry": "E (⊥ c)", "relative_intensity": 0, "raman_active": true, "kinetic_energy": "Cu 73%, O 26%"}, {"frequency_cm-1": 227, "symmetry": "E (⊥ c)", "relative_intensity": 0, "raman_active": true, "kinetic_energy": "O 74%"}, {"frequency_cm-1": 231, "symmetry": "A2", "relative_intensity": null, "raman_active": false, "kinetic_energy": "O 99%", "motion": "turns BO₃ groups"}, {"frequency_cm-1": 265, "symmetry": "A1", "relative_intensity": null, "raman_active": true, "kinetic_energy": "O 73%, Cu 26%", "motion": "turns BO₃ groups"}, {"frequency_cm-1": 278, "symmetry": "B1", "relative_intensity": null, "raman_active": true, "kinetic_energy": "O 99%", "motion": "turns BO₃ groups"}, {"frequency_cm-1": 296, "symmetry": "A2", "relative_intensity": null, "raman_active": false, "kinetic_energy": "O 72%, B 24%", "motion": "shifts BO₃ groups"}, {"frequency_cm-1": 310, "symmetry": "E (⊥ c)", "relative_intensity": 9, "raman_active": true, "kinetic_energy": "O 68%, B 23%", "motion": "shifts BO₃ groups"}, {"frequency_cm-1": 313, "symmetry": "B2 (∥ c)", "relative_intensity": 0, "raman_active": true, "kinetic_energy": "Cu 78%, O 20%"}, {"frequency_cm-1": 317, "symmetry": "B1", "relative_intensity": null, "raman_active": true, "kinetic_energy": "O 48%, Cu 36%, B 16%"}, {"frequency_cm-1": 375, "symmetry": "B1", "relative_intensity": null, "raman_active": true, "kinetic_energy": "O 95%", "motion": "turns BO₃ groups"}, {"frequency_cm-1": 418, "symmetry": "E (⊥ c)", "relative_intensity": 21, "raman_active": true, "kinetic_energy": "O 60%, Cu 31%", "motion": "shifts BO₃ groups"}, {"frequency_cm-1": 438, "symmetry": "E (⊥ c)", "relative_intensity": 0, "raman_active": true, "kinetic_energy": "O 78%, Cu 21%", "motion": "turns BO₃ groups"}, {"frequency_cm-1": 439, "symmetry": "B2 (∥ c)", "relative_intensity": 0, "raman_active": true, "kinetic_energy": "O 67%, Cu 17%, B 16%", "motion": "shifts BO₃ groups"}, {"frequency_cm-1": 450, "symmetry": "A2", "relative_intensity": null, "raman_active": false, "kinetic_energy": "O 82%, Cu 18%", "motion": "turns BO₃ groups"}, {"frequency_cm-1": 474, "symmetry": "A1", "relative_intensity": null, "raman_active": true, "kinetic_energy": "O 50%, Cu 44%", "motion": "stretches Cu–O"}, {"frequency_cm-1": 604, "symmetry": "A2", "relative_intensity": null, "raman_active": false, "kinetic_energy": "O 97%", "motion": "bends BO₃ groups"}, {"frequency_cm-1": 659, "symmetry": "E (⊥ c)", "relative_intensity": 6, "raman_active": true, "kinetic_energy": "O 91%", "motion": "bends BO₃ groups"}, {"frequency_cm-1": 660, "symmetry": "B1", "relative_intensity": null, "raman_active": true, "kinetic_energy": "O 95%", "motion": "bends BO₃ groups"}, {"frequency_cm-1": 676, "symmetry": "E (⊥ c)", "relative_intensity": 4, "raman_active": true, "kinetic_energy": "O 91%", "motion": "bends BO₃ groups"}, {"frequency_cm-1": 678, "symmetry": "B2 (∥ c)", "relative_intensity": 7, "raman_active": true, "kinetic_energy": "B 78%, O 22%", "motion": "bends BO₃ groups"}, {"frequency_cm-1": 678, "symmetry": "A1", "relative_intensity": null, "raman_active": true, "kinetic_energy": "B 80%, O 20%", "motion": "bends BO₃ groups"}, {"frequency_cm-1": 686, "symmetry": "B2 (∥ c)", "relative_intensity": 0, "raman_active": true, "kinetic_energy": "O 88%", "motion": "bends BO₃ groups"}, {"frequency_cm-1": 692, "symmetry": "A1", "relative_intensity": null, "raman_active": true, "kinetic_energy": "O 85%", "motion": "bends BO₃ groups"}, {"frequency_cm-1": 708, "symmetry": "E (⊥ c)", "relative_intensity": 0, "raman_active": true, "kinetic_energy": "B 78%, O 22%", "motion": "bends BO₃ groups"}, {"frequency_cm-1": 937, "symmetry": "E (⊥ c)", "relative_intensity": 0, "raman_active": true, "kinetic_energy": "O 99%", "motion": "stretches B–O symmetrically"}, {"frequency_cm-1": 958, "symmetry": "A1", "relative_intensity": null, "raman_active": true, "kinetic_energy": "O 99%", "motion": "stretches B–O symmetrically"}, {"frequency_cm-1": 958, "symmetry": "B2 (∥ c)", "relative_intensity": 0, "raman_active": true, "kinetic_energy": "O 98%", "motion": "stretches B–O symmetrically"}, {"frequency_cm-1": 1203, "symmetry": "B1", "relative_intensity": null, "raman_active": true, "kinetic_energy": "B 72%, O 28%", "motion": "stretches B–O antisymmetrically"}, {"frequency_cm-1": 1237, "symmetry": "A2", "relative_intensity": null, "raman_active": false, "kinetic_energy": "B 71%, O 28%", "motion": "stretches B–O antisymmetrically"}, {"frequency_cm-1": 1240, "symmetry": "E (⊥ c)", "relative_intensity": 40, "raman_active": true, "kinetic_energy": "B 73%, O 27%", "motion": "stretches B–O antisymmetrically"}, {"frequency_cm-1": 1332, "symmetry": "E (⊥ c)", "relative_intensity": 100, "raman_active": true, "kinetic_energy": "B 75%, O 24%", "motion": "stretches B–O antisymmetrically"}, {"frequency_cm-1": 1353, "symmetry": "A1", "relative_intensity": null, "raman_active": true, "kinetic_energy": "B 72%, O 28%", "motion": "stretches B–O antisymmetrically"}, {"frequency_cm-1": 1379, "symmetry": "B2 (∥ c)", "relative_intensity": 1, "raman_active": true, "kinetic_energy": "B 72%, O 28%", "motion": "stretches B–O antisymmetrically"}]}, "structure": {"cell": {"a": 8.999, "c": 6.68}, "sites": [["Sr", "4c", 0, 0.5, 0], ["Cu", "8i", 0.1148, 0.1148, 0.2232], ["B", "8i", 0.2042, 0.2042, 0.7582], ["O", "8i", 0.0982, 0.0982, 0.7872], ["O", "16j", 0.1462, 0.328, 0.2447]], "relaxed_in": "r²SCAN", "starting_structure": "a calculated one from the Materials Project"}, "ground_state": {"method": "r²SCAN", "program": "dft", "energy_above_hull_meV_per_atom": 35, "magnetic_order": "antiferromagnetic"}, "notes_on_the_results": {"notes": ["The Born charges, as means over directions and each element's atoms, are 2.69 for Sr, 1.65 for Cu, 2.00 for B and −1.67 for O. A line's dipole needn't follow from the mean Born charges, since their principal values run from 0.85 to 2.38 for Cu, from 0.64 to 3.70 for B and from −2.94 to −0.85 for O.", "The remaining notes are on the crystal's structure and ground state.", "The crystal's relaxation began in space group I4cm with 22 atoms in the primitive cell, and didn't keep that symmetry.", "Without a U, the gap in r²SCAN of a compound with moments on an open d shell can be several times too narrow."]}, "run_times": {"this_property": ["r²SCAN finite-difference Γ-point phonons with their ground state (44 atoms, 30 k-points, spin-polarised): 34 min on 16 vCPUs (AMD EPYC).", "r²SCAN single point with Berry-phase polarisation, 67 runs (44 atoms, 48 k-points, spin-polarised): 27 to 86 s each on 16 vCPUs, summing to 72 min.", "HSE06 single point (44 atoms, 9 k-points, spin-polarised): 76 s on 16 vCPUs (AMD EPYC).", "HSE06 DFPT permittivity and Born charges with their ground state (44 atoms, 9 k-points, further k-points of its own for the field's response, spin-polarised): 7.1 min on 32 vCPUs (AMD EPYC).", "Together these used 32 vCPU-hours."]}}